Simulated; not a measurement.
{"material": "amorphous SiO₂/largely crystalline HfO₂ with an oxide layer of 50% Al and 50% Eu", "family": "dipole layers between amorphous silica and largely crystalline hafnia", "design": {"dopant": "Eu", "codopant": "Al", "share": 50}, "added_cations_1e14_per_cm2": {"Al": 3.63, "Eu": 3.63}, "method": "Learned potentials made this structure. NEP89 quenched the two films, and PET-MAD relaxed them, and then, with every mass set to 25 u, melted the middle of the stack at 5000 K, held it at 3200 K for 4.5 ps, cooled it to 1400 K in 9 ps and then to 100 K, and relaxed it. r²SCAN in VASP at 420 eV (PAW, Γ point, dipole correction) then relaxed it for up to 12 steps, towards 0.12 eV/Å. Atoms tagged 0 stayed where the potentials put them, and those tagged 2 moved as one body. A threshold shift is the vacuum step of a blank, which is the same stack with a layer of HfO₂, less this stack's. The learned potential is poor for open 4f shells, so it melted Y in place of Eu, and only the DFT relaxation tells the two apart. There Eu is trivalent, with its 4f electrons held in the core, so their levels are left out of the gap. Our DFT code has no PAW file of Eu, Gd or Yb with 4f in the core, so VASP calculated these cells. The undoped ones are our DFT code's.", "check_against_measurements": "This method missed its check: for six elements, differences between mean shifts were 0.32 V off, where 0.25 was allowed and predicting no change gives 0.44. That supports a large change's direction, and not its size. The other quantities are unchecked. Measured with Al alone, in other stacks: +40 mV for each 10¹⁴/cm² (Suarez-Segovia et al., IEEE Electron Device Letters), and +0.12 V for 0.56 nm of its oxide (Zheng et al., IEEE Transactions on Electron Devices, 2022). No measured shift was compared for Eu.", "limits": "There is no silicon channel, gate metal or fixed charge, and the layer was put at the interface by hand. The potentials have no explicit long-range electrostatics. PET-MAD's energies favour large dipoles more than r²SCAN's do, so it probably exaggerates differences between layers. The slab's free faces can set its gap. The melt's height is fixed by an assumed volume for each oxide, which the added thickness mostly repeats.", "note": "This is one small glass. Its step scatters from glass to glass by 0.6 to 1.2 V, depending on the layer, so only the mean of many is a prediction. A state's shares are of its weight inside VASP's PAW spheres, and another division would give other shares.", "zero_of_the_shifts": "The blank only adds HfO₂ to HfO₂, which should shift nothing, yet its vacuum step lies 0.26 ± 0.05 V from that of the stack with no layer, for an unknown cause. So the zero of these shifts is unsure by about that much, and those from the blank were mostly more negative than the measured ones. This layer's mean shift is negative from the blank and positive from the stack with no layer, so the calculation doesn't show which way it moves a threshold.", "threshold_shift_of_all_cells_V": {"mean": -0.202, "standard_error": 0.072, "cells": 128, "mean_from_the_stack_with_no_layer": 0.062}, "r2SCAN": {"vacuum_step_hafnia_less_silica_eV": -1.064, "slab_gap_eV": 4.351, "highest_filled_state_shares": {"O": 0.94, "Si": 0.0, "Hf": 0.06, "Eu": 0.0, "Al": 0.0}, "lowest_empty_state_shares": {"O": 0.12, "Si": 0.0, "Hf": 0.87, "Eu": 0.0, "Al": 0.0}, "threshold_shift_V": 0.297, "largest_force_left_eV_per_angstrom": 0.092, "dopants": {"Al": {"effective_coordination_number": 4.61, "oxygen_bond_angstrom": 1.822, "share_of_its_oxygens_on_Si": 0.18, "share_of_its_oxygens_on_Hf": 0.76}, "Eu": {"effective_coordination_number": 5.36, "oxygen_bond_angstrom": 2.287, "share_of_its_oxygens_on_Si": 0.57, "share_of_its_oxygens_on_Hf": 0.61}}, "Si_O_Si_bridges": 40, "oxygens_on_one_Si": 16, "O_O_bonds": 0}, "structure_from_the_learned_potentials": {"cell_angstrom": [10.5, 10.5, 29.0], "elements": "O Si Si O O Si Si O O Si O O O O O O Si Si O O O O O Si O O O O O Si O O Si Si Si O O O O O Si O Si O O Si O Si O O O O O O Si Si Si O Si O Si O O O O O Si Si Si O O O O O Hf O O O O O Hf O Hf O Hf O O O O Hf O O O O O Hf O Hf Hf O Hf O O Hf Hf O O O O Hf O O Hf O O Hf Hf O Hf Hf O Hf Hf O O O Hf O O O O Hf O Hf O O Hf Hf O O O O O O Eu O O Eu O Al O O Al O Eu O O O Al O Al Eu O O", "tags": "10001001011011011111001100001111101001110010110010011001110010110010011122221221212122121122222112222121121211221221121211111121211221122211111111111111111111111111", "positions_angstrom": [[0.851, 3.935, 10.523], [0.858, 0.258, 6.634], [0.683, 7.931, 6.286], [0.767, 7.976, 7.917], [3.843, 4.016, 15.21], [5.648, 7.048, 6.541], [1.409, 3.101, 6.699], [2.691, 10.487, 12.311], [6.904, 7.275, 5.489], [2.298, 1.553, 12.233], [10.256, 9.511, 12.669], [8.52, 2.298, 8.162], [3.27, 2.251, 13.426], [6.48, 1.24, 12.527], [2.857, 6.079, 8.006], [3.853, 5.848, 12.995], [2.86, 9.071, 11.552], [2.928, 2.678, 15.022], [6.593, 7.067, 11.261], [2.113, 8.953, 10.109], [10.346, 3.455, 6.441], [1.143, 9.414, 5.752], [2.305, 6.229, 10.893], [9.438, 9.162, 11.355], [4.306, 6.373, 5.885], [8.108, 4.556, 6.94], [7.948, 8.412, 7.573], [8.141, 2.042, 5.689], [8.082, 10.065, 11.316], [7.521, 2.518, 9.401], [8.344, 5.148, 11.96], [3.43, 4.27, 9.702], [5.466, 7.929, 10.469], [8.178, 8.204, 5.953], [7.301, 0.946, 11.237], [1.36, 10.481, 8.157], [1.685, 6.778, 5.758], [0.784, 1.801, 12.672], [6.257, 9.04, 9.55], [2.293, 8.036, 12.679], [8.206, 0.493, 6.242], [6.148, 6.028, 7.689], [7.2, 2.843, 17.311], [6.993, 0.261, 7.337], [1.267, 5.83, 13.593], [0.99, 6.163, 15.213], [1.627, 2.932, 8.286], [8.802, 3.104, 6.765], [10.099, 9.48, 9.892], [5.395, 8.51, 7.27], [6.852, 3.969, 9.191], [0.015, 5.086, 15.94], [4.574, 6.813, 9.722], [9.749, 0.4, 6.756], [2.838, 5.842, 6.412], [2.121, 3.292, 9.799], [8.067, 6.426, 10.963], [2.644, 2.042, 10.726], [6.639, 9.308, 8.006], [1.596, 1.596, 6.066], [2.436, 6.416, 12.531], [2.412, 4.269, 6.126], [6.525, 1.295, 9.808], [8.379, 2.265, 10.842], [9.667, 7.594, 5.763], [8.064, 9.692, 5.247], [3.266, 5.879, 9.586], [0.899, 9.18, 9.007], [7.376, 5.182, 8.257], [8.235, 6.02, 9.372], [9.131, 7.57, 11.323], [4.458, 8.794, 11.388], [4.563, 6.601, 21.941], [4.233, 8.35, 23.752], [3.084, 10.101, 23.326], [7.042, 4.851, 23.706], [8.623, 5.096, 19.633], [9.486, 8.354, 23.749], [7.084, 10.104, 21.746], [0.408, 3.285, 17.911], [0.42, 1.351, 22.22], [8.489, 3.837, 17.132], [5.677, 4.85, 22.228], [2.392, 6.215, 16.089], [3.087, 3.101, 23.324], [1.789, 4.856, 23.702], [5.801, 3.532, 17.783], [7.09, 6.595, 21.744], [5.946, 6.786, 18.064], [7.004, 10.127, 19.53], [4.56, 3.101, 21.933], [4.559, 10.104, 21.942], [9.811, 6.605, 21.936], [1.788, 1.351, 23.692], [9.485, 4.856, 23.753], [1.925, 10.329, 19.617], [0.663, 6.795, 18.205], [8.34, 6.601, 23.329], [5.675, 1.353, 22.231], [9.483, 1.347, 23.748], [8.338, 3.102, 23.334], [3.297, 4.046, 18.797], [1.835, 3.105, 21.74], [1.62, 3.052, 19.503], [9.954, 2.946, 15.768], [7.09, 3.102, 21.748], [3.178, 7.059, 18.849], [9.811, 3.105, 21.944], [0.606, 1.311, 20.061], [2.133, 8.117, 17.014], [9.805, 10.101, 21.931], [7.044, 8.351, 23.698], [7.669, 0.123, 16.41], [1.835, 10.098, 21.739], [1.839, 6.601, 21.74], [9.935, 5.086, 18.167], [7.217, 6.441, 19.658], [4.229, 1.356, 23.752], [4.278, 10.19, 16.472], [3.087, 6.6, 23.327], [0.869, 4.995, 19.986], [4.89, 3.045, 19.566], [9.746, 8.358, 18.632], [9.094, 3.523, 14.039], [0.803, 8.327, 20.162], [5.849, 10.499, 15.305], [0.426, 4.855, 22.225], [7.946, 8.802, 15.68], [1.792, 8.353, 23.696], [9.533, 0.898, 15.672], [8.278, 8.238, 19.987], [8.338, 10.1, 23.328], [7.041, 1.355, 23.707], [7.232, 7.043, 16.14], [3.103, 1.622, 19.525], [4.231, 4.847, 23.747], [0.424, 8.355, 22.221], [5.673, 8.352, 22.228], [8.097, 6.076, 14.749], [5.797, 1.274, 20.118], [5.724, 4.833, 20.139], [5.936, 9.773, 17.828], [2.422, 9.694, 15.706], [5.697, 8.478, 20.065], [9.984, 3.378, 11.967], [5.5, 6.086, 15.52], [3.432, 9.64, 18.457], [5.619, 1.993, 14.241], [6.196, 4.136, 13.668], [1.686, 6.673, 19.821], [3.795, 1.604, 15.883], [0.563, 7.748, 15.491], [4.732, 8.215, 18.543], [0.848, 9.542, 17.989], [4.21, 5.489, 17.235], [1.37, 2.684, 15.304], [4.191, 8.112, 16.737], [8.596, 6.811, 17.712], [7.842, 4.771, 13.672], [7.134, 2.209, 15.804], [4.852, 5.148, 14.203], [0.417, 9.836, 14.619], [8.57, 9.884, 18.14], [7.489, 1.499, 18.151]]}, "structure_after_r2SCAN": {"cell_angstrom": [10.5, 10.5, 29.0], "elements": "O Si Si O O Si Si O O Si O O O O O O Si Si O O O O O Si O O O O O Si O O Si Si Si O O O O O Si O Si O O Si O Si O O O O O O Si Si Si O Si O Si O O O O O Si Si Si O O O O O Hf O O O O O Hf O Hf O Hf O O O O Hf O O O O O Hf O Hf Hf O Hf O O Hf Hf O O O O Hf O O Hf O O Hf Hf O Hf Hf O Hf Hf O O O Hf O O O O Hf O Hf O O Hf Hf O O O O O O Eu O O Eu O Al O O Al O Eu O O O Al O Al Eu O O", "tags": "10001001011011011111001100001111101001110010110010011001110010110010011122221221212122121122222112222121121211221221121211111121211221122211111111111111111111111111", "positions_angstrom": [[0.752, 4.003, 10.489], [0.858, 0.258, 6.634], [0.683, 7.931, 6.286], [0.767, 7.976, 7.917], [3.714, 4.33, 14.993], [5.648, 7.048, 6.541], [1.409, 3.101, 6.699], [2.751, 10.601, 12.307], [6.904, 7.275, 5.489], [2.175, 1.598, 12.219], [10.241, 9.602, 12.483], [8.52, 2.298, 8.162], [3.075, 2.492, 13.308], [6.34, 1.213, 12.388], [2.857, 6.079, 8.006], [3.652, 5.894, 12.72], [2.864, 9.181, 11.548], [2.757, 3.017, 14.888], [6.575, 7.097, 11.211], [2.1, 9.056, 10.119], [10.346, 3.455, 6.441], [1.143, 9.414, 5.752], [2.079, 6.378, 10.732], [9.384, 9.188, 11.234], [4.306, 6.373, 5.885], [8.108, 4.556, 6.94], [7.948, 8.412, 7.573], [8.141, 2.042, 5.689], [7.991, 10.031, 11.221], [7.478, 2.502, 9.361], [8.294, 5.193, 11.836], [3.343, 4.328, 9.796], [5.423, 7.962, 10.466], [8.178, 8.204, 5.953], [7.194, 0.896, 11.134], [1.36, 10.481, 8.157], [1.685, 6.778, 5.758], [0.66, 1.718, 12.738], [6.221, 9.052, 9.534], [2.249, 8.141, 12.621], [8.206, 0.493, 6.242], [6.148, 6.028, 7.689], [6.951, 3.19, 17.068], [6.993, 0.261, 7.337], [1.036, 6.012, 13.4], [0.744, 6.471, 14.982], [1.627, 2.932, 8.286], [8.802, 3.104, 6.765], [10.034, 9.5, 9.776], [5.395, 8.51, 7.27], [6.852, 3.969, 9.191], [-0.238, 5.431, 15.744], [4.5, 6.848, 9.758], [9.749, 0.4, 6.756], [2.838, 5.842, 6.412], [2.033, 3.348, 9.797], [8.049, 6.479, 10.878], [2.468, 2.064, 10.704], [6.639, 9.308, 8.006], [1.596, 1.596, 6.066], [2.238, 6.539, 12.367], [2.412, 4.269, 6.126], [6.447, 1.291, 9.704], [8.297, 2.205, 10.802], [9.667, 7.594, 5.763], [8.064, 9.692, 5.247], [3.185, 5.932, 9.59], [0.899, 9.18, 9.007], [7.376, 5.182, 8.257], [8.246, 6.058, 9.307], [9.128, 7.596, 11.24], [4.455, 8.868, 11.386], [4.277, 7.02, 21.578], [3.947, 8.77, 23.389], [2.798, 10.52, 22.963], [6.756, 5.27, 23.343], [8.352, 5.522, 19.333], [9.2, 8.773, 23.386], [6.798, 10.523, 21.383], [0.12, 3.652, 17.655], [0.134, 1.77, 21.856], [8.229, 4.188, 16.88], [5.391, 5.269, 21.864], [2.162, 6.547, 15.823], [2.801, 3.52, 22.96], [1.503, 5.275, 23.339], [5.558, 3.892, 17.519], [6.804, 7.014, 21.381], [5.754, 7.241, 17.725], [6.748, 10.557, 19.209], [4.274, 3.52, 21.57], [4.273, 10.523, 21.578], [9.525, 7.024, 21.573], [1.502, 1.77, 23.329], [9.199, 5.275, 23.389], [1.631, 10.73, 19.262], [0.408, 7.182, 17.91], [8.054, 7.02, 22.966], [5.389, 1.772, 21.868], [9.197, 1.766, 23.384], [8.052, 3.521, 22.971], [3.016, 4.412, 18.506], [1.549, 3.524, 21.377], [1.365, 3.438, 19.212], [9.803, 3.264, 15.692], [6.804, 3.521, 21.385], [2.927, 7.45, 18.563], [9.525, 3.524, 21.581], [0.327, 1.707, 19.722], [1.889, 8.457, 16.718], [9.519, 10.52, 21.568], [6.758, 8.77, 23.335], [7.394, 0.49, 16.138], [1.549, 10.517, 21.376], [1.553, 7.02, 21.376], [9.668, 5.486, 17.893], [6.964, 6.874, 19.329], [3.943, 1.775, 23.389], [4.032, 10.513, 16.193], [2.801, 7.019, 22.964], [0.593, 5.392, 19.654], [4.61, 3.447, 19.263], [9.484, 8.748, 18.292], [8.916, 3.767, 13.974], [0.539, 8.753, 19.81], [5.591, 10.781, 15.028], [0.14, 5.274, 21.862], [7.8, 9.214, 15.342], [1.506, 8.772, 23.333], [9.257, 1.296, 15.507], [8.044, 8.632, 19.66], [8.052, 10.52, 22.965], [6.755, 1.774, 23.344], [7.057, 7.453, 15.789], [2.811, 1.99, 19.2], [3.945, 5.266, 23.384], [0.138, 8.774, 21.858], [5.387, 8.771, 21.864], [7.95, 6.441, 14.46], [5.501, 1.675, 19.775], [5.427, 5.272, 19.784], [5.675, 10.166, 17.533], [2.194, 10.028, 15.426], [5.449, 8.872, 19.742], [9.862, 3.381, 11.95], [5.343, 6.483, 15.179], [3.156, 10.0, 18.156], [5.388, 2.266, 13.929], [6.081, 4.418, 13.449], [1.421, 7.077, 19.494], [3.562, 1.943, 15.79], [0.327, 8.055, 15.237], [4.481, 8.611, 18.242], [0.572, 9.924, 17.614], [4.02, 5.875, 16.963], [1.197, 3.085, 15.131], [3.938, 8.444, 16.452], [8.372, 7.197, 17.376], [7.733, 5.015, 13.536], [6.817, 2.51, 15.593], [4.732, 5.422, 13.954], [0.141, 10.241, 14.463], [8.296, 10.25, 17.826], [7.267, 1.86, 17.926]]}, "run_times": ["melt and quench of 2 cells with the learned potential PET-MAD, 64 runs (164 atoms): 2,429 to 6,359 s each on 4 vCPUs (AMD EPYC, Intel Xeon).", "r²SCAN relaxation in VASP, 128 runs (164 atoms): 1,006 to 4,947 s each on 16 vCPUs (AMD EPYC, Intel Xeon).", "HSE06 single point in VASP, 4 runs (164 atoms): 1,212 to 1,855 s each on 16 vCPUs (AMD EPYC)."]}